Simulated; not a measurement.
{"formula": "CaGeP2", "space_group": "I-42d", "property": "orbital make-up of the electronic states", "method": {"name": "r²SCAN, with Löwdin's projections of the states", "program": "our DFT code", "known_error": "In our tests on 61 crystals, our DFT code and VASP agreed within 0.05 eV on a centre and 1 point on a share nine times in ten, but another choice of orbitals often changes a share by 10 to 60% of itself, and typically moves a centre by 0.1 eV, or by 0.3 for an early metal's d and 0.7 for a metal's p."}, "notes": ["Our DFT code projects the states on free atoms' orbitals, made orthogonal by Löwdin's method, and our own script averages over energy, so counts and shares are approximate.", "A shell's centre is the mean energy of the middle 80% of its filled states, over all its element's atoms, and its marks are the means around their 10% and 90% points. Its count includes its share of the bonds, so a formally empty shell has one too.", "Energies are from the valence-band top, and states are counted down to −17 eV. A shell may have gaps between its marks, so its centre is a mean and needn't be a level. Weight in a distant band can pull a mark far out, and the centre too.", "The shares of the highest filled and the lowest empty state are means over any states that are degenerate with them. Those within 0.3 eV can differ, since a flatter band nearby can outweigh that state.", "The rest of the states lies in shells that aren't named, such as most elements' outer s, or in no orbital, as between the atoms. Most metals' empty p shells aren't projected on, so their neighbours' counts and shares take in part of that weight.", "The empty d shell of Ca is projected on for the shares, and not for the counts.", "The d shell of Ca is wide enough to take in part of the neighbours' states, so its weight in the filled states can be too high."], "structure": {"cell": {"a": 6.675, "c": 8.28}, "sites": [["Ca", "4a", 0, 0, 0], ["Ge", "4b", 0, 0, 0.5], ["P", "8d", 0.318, 0.25, 0.125]], "relaxed_in": "r²SCAN", "starting_structure": "a calculated one from the Alexandria database"}, "values": {"filled_shells": {"Ge 4s": {"electrons_per_atom": 1.2, "centre_eV": -10.34, "lower_mark_eV": -13.2, "upper_mark_eV": -5.7}, "Ge 4p": {"electrons_per_atom": 2.5, "centre_eV": null, "lower_mark_eV": null, "upper_mark_eV": -2.3}, "P 3p": {"electrons_per_atom": 4.1, "centre_eV": -2.75, "lower_mark_eV": -6.2, "upper_mark_eV": -1.1}}, "shares_within_0.3_eV_of_the_valence_band_top_percent": {"P 3p": 88, "Ca 3d": 5, "Ge 4p": 2, "the rest": 4}, "shares_within_0.3_eV_of_the_conduction_band_bottom_percent": {"Ca 3d": 33, "P 3p": 27, "Ge 4s": 24, "Ge 4p": 3, "the rest": 13}, "shares_of_the_highest_filled_state_percent": {"P 3p": 91, "Ca 3d": 6, "Ge 4p": 1, "the rest": 2}, "shares_of_the_lowest_empty_state_percent": {"Ca 3d": 37, "Ge 4s": 24, "P 3p": 23, "Ge 4p": 3, "the rest": 13}}, "ground_state": {"method": "r²SCAN", "program": "our DFT code", "energy_above_hull_meV_per_atom": 88, "magnetic_order": "none"}, "notes_on_the_results": {"notes": ["Part of Ge 4p lies far down, among the s bands, which pull its lower mark down to −10.9 eV, and can pull its centre too, which comes out at −5.66 eV, so neither is given as a value.", "The remaining notes are on the crystal's structure and ground state.", "At its size, the gap in r²SCAN is typically 20 to 40% too narrow, by our tests, and can be under half the real one."]}, "run_times": {"this_property": ["Our DFT code, r²SCAN single point with density of states, 2 runs (8 atoms, 6×6×6 k-mesh, 12×12×12 k-mesh for the density of states): 11 to 12 s each on 16 vCPUs (AMD EPYC).", "Of these, the runs added for the analysis of the shells (methods run: r²SCAN) used 3.2 vCPU-minutes.", "Of these, the runs added for the analysis of the band edges (methods run: r²SCAN) used 2.9 vCPU-minutes.", "A calculation may also rest on runs that weren't added for it."]}}